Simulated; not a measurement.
{"formula": "CsCuCo2Cl6", "space_group": "C2/c", "property": "magnetic ground state among collinear orders", "method": {"name": "r²SCAN+U+rVV10 (U = 2.3 eV on Co)", "program": "dft", "known_error": "On oxides and halides with a U in our tests, it told rightly whether a magnet has a net moment or is an antiferromagnet in 158 of 184, missed measured ordered moments by 0.3 μB on average, and gave an order to 10 of 11 that really have none. Its competing phases and elements may have used any of our builds. Put on one zero, their energies agreed within 0.13 meV per atom in nine of ten, but about one magnetic run in fifty ended in another state."}, "notes": ["The moments are spins alone, and a site's is that within a sphere whose radius is about 0.4 of its atom's shortest bond.", "A label such as Cl2 counts that element's sites, in the structure's order.", "r²SCAN binds monovalent Cu in halides too weakly against divalent Cu and the metal, by 0.3 to 0.5 eV for each Cu atom in our tests against measurement. So it makes the real CuCl, CuBr and CuI unstable, and halides with less Cu too stable.", "In our tests on five chlorides and bromides, the gap in r²SCAN with a U was up to 1.5 eV too narrow."], "caution": "Some of these results are doubtful; see the notes after them.", "structure": {"cell": {"a": 9.791, "b": 14.962, "c": 7.149, "beta": 107.86}, "sites": [["Cs", "4e", 0, 0.1774, 0.25], ["Cu", "4e", 0, 0.7042, 0.25], ["Co", "8f", 0.198, 0.4306, 0.1417], ["Cl", "8f", -0.0326, 0.3887, -0.0085], ["Cl", "8f", 0.192, 0.2039, 0.7537], ["Cl", "8f", 0.1937, 0.0184, 0.0848]], "relaxed_in": "r²SCAN+U+rVV10 (U = 2.3 eV on Co)", "starting_structure": "a calculated one from the Alexandria database"}, "values": {"magnetic_order": "antiferromagnetic", "kind_of_order_is_decided_in_this_method": true, "net_moment_μB_per_formula_unit": 0.0, "site_moments_μB": {"Co": [2.57, -2.57], "Cl2": [0.05, -0.05]}, "list_of_orders": [{"order": "the ground state's order (spins opposed in all of the Co–Co pairs at 4.13 Å, all at 4.32 Å, none at 5.63 Å and all at 5.97 Å)", "energy_meV_per_magnetic_atom": -15.6}, {"order": "spins opposed in all of the Co–Co pairs at 4.13 Å, all at 4.32 Å, all at 5.63 Å and half at 5.97 Å", "energy_meV_per_magnetic_atom": -15.0}, {"order": "spins opposed in all of the Co–Co pairs at 4.13 Å, none at 4.32 Å, all at 5.63 Å and none at 5.97 Å", "energy_meV_per_magnetic_atom": -14.4}, {"order": "spins opposed in all of the Co–Co pairs at 4.13 Å, all at 4.32 Å, none at 5.63 Å and none at 5.97 Å", "energy_meV_per_magnetic_atom": -13.3}, {"order": "parallel spins", "energy_meV_per_magnetic_atom": 0}]}, "ground_state": {"method": "r²SCAN+U+rVV10", "program": "dft", "energy_above_hull_meV_per_atom": 56}, "notes_on_the_results": {"notes": ["By their coarse meshes of k-points, the list's energies can be several meV off.", "The crystal's relaxation moved far from the starting structure.", "Spins are opposed in all of the Co–Co pairs at 4.13 Å and in all at 4.32 Å. The spins form alternating (010) layers, 2.1 to 5.4 Å apart.", "This is the lowest state found from 19 collinear starts. The list's distances and energies, per Co, are from rougher runs with fewer k-points, on the structure relaxed from parallel spins. With the full k-points, and relaxed only where that promised a gain, this state lies 15.6 meV per Co below parallel spins. Relaxing this order promised next to no gain, so its structure is the one to which the parallel start relaxed. The list leaves out further states, from −13.1 up.", "The electrons with a U may settle in several states, and this is the lowest that a search found in this cell."]}}